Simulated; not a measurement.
{"formula": "C22H8F14N2O4", "space_group": "P-1", "property": "relaxed structure and formation energy", "method": {"name": "r²SCAN+rVV10", "program": "dft", "known_error": "On molecular and organic crystals with hydrogen in our tests, none with a Hubbard U, it put 14 formation energies 0.1 eV per atom below their measured enthalpies, and made volumes 5% too small, on average. Its competing phases and elements may have used any of our builds. Put on one zero, their energies agreed within 0.13 meV per atom in nine of ten, but about one magnetic run in fifty ended in another state."}, "notes": ["The hull is built from a list of measured and predicted phases of these elements, in the same method. Most of those were relaxed by a learned potential and then loosely by DFT, which in a few left the potential's cell as it was.", "The cohesive energy is relative to free atoms, and not to free molecules.", "An organic compound can lie far above the hull and still keep, since its bonds change only over high barriers.", "The groups are judged by their atoms' distances, and leave out bonds to metals.", "A label such as C1 counts that element's sites, in the structure's order.", "The formation energy is relative to graphite, H₂ molecules, O₂ molecules, N₂ molecules and F₂ molecules.", "Our list of phases has no other structure of this formula, so none was compared.", "In a crystal of molecules, the gap in r²SCAN+rVV10 was typically 35 to 45% narrower than by G₀W₀ in our tests."], "caution": "Some of these results are doubtful; see the notes after them.", "values": {"formation_energy_eV_per_atom": -0.818, "energy_above_hull_meV_per_atom": 204, "cohesive_energy_eV_per_atom": 5.25, "band_gap_eV": 2.16, "gap_is_direct": false, "least_direct_gap_eV": 2.33, "density_g_per_cm3": 2.1, "volume_Å3_per_atom": 9.97, "magnetic_order": "none", "covalent_groups_of_non_metals_per_formula_unit": {"C22H8F14N2O4": 1}, "dimensions_of_bonding": 0, "is_polar": false, "nearest_neighbours_Å": {"C–H": 1.08, "C–O": 1.21, "C–F": 1.33, "C–C": 1.38, "C–N": 1.4}, "neighbours": {"C1": "2 H at 1.09 Å (112° apart), 1 N at 1.46 Å and 1 C at 1.52 Å (N–C–C 108°)", "C2 and C4": "2 F at 1.34 to 1.36 Å (107 to 109° apart) and 2 C at 1.52 to 1.55 Å", "C3 and C5": "1 O at 1.21 Å, 1 N at 1.40 to 1.41 Å and 1 C at 1.47 to 1.48 Å", "C6": "3 F (2 at 1.33 and 1 at 1.34 Å) and 1 C at 1.55 Å", "C7, C9 and C10": "3 C at 1.38 to 1.48 Å", "C8 and C11": "1 H at 1.08 Å and 2 C at 1.38 to 1.40 Å (C–C–C 120°)", "H1, H2, H3 and H4": "1 C at 1.08 to 1.09 Å", "O1 and O2": "1 C at 1.21 Å", "N": "3 C (1 at 1.40, 1 at 1.41 and 1 at 1.46 Å)", "F1, F2, F3, F4, F5, F6 and F7": "1 C at 1.33 to 1.36 Å"}, "lowest_mixture_of_other_formulas": [{"formula": "C", "share_of_atoms": 0.353}, {"formula": "NH4(HF)3F", "space_group": "R3c", "share_of_atoms": 0.274, "formation_energy_eV_per_atom": -1.365, "structure_is_from": "the Materials Project"}, {"formula": "CF4", "space_group": "C2/c", "share_of_atoms": 0.236, "formation_energy_eV_per_atom": -2.036, "structure_is_from": "the Materials Project"}, {"formula": "CO2", "space_group": "Pa-3", "share_of_atoms": 0.12, "formation_energy_eV_per_atom": -1.384, "structure_is_from": "the Materials Project"}, {"formula": "N2", "space_group": "P4_2/mnm", "share_of_atoms": 0.017, "formation_energy_eV_per_atom": -0.047, "structure_is_from": "the Materials Project"}], "energy_above_that_mixture_meV_per_atom": 204}, "structure": {"cell": {"a": 4.846, "b": 10.01, "c": 11.285, "alpha": 67.96, "beta": 81.28, "gamma": 92.61}, "sites": [["C", "2i", -0.0098, 0.4265, 0.3078], ["C", "2i", 0.0863, 0.6757, 0.1192], ["C", "2i", 0.1105, 0.1876, 0.3212], ["C", "2i", 0.2084, 0.5381, 0.2006], ["C", "2i", 0.2538, 0.2914, 0.475], ["C", "2i", 0.3002, 0.7985, 0.0148], ["C", "2i", 0.2764, 0.0659, 0.374], ["C", "2i", 0.2896, 0.9598, 0.3233], ["C", "2i", 0.4118, 0.1661, 0.5277], ["C", "2i", 0.4215, 0.059, 0.4749], ["C", "2i", 0.4461, 0.8436, 0.3723], ["H", "2i", 0.0913, 0.5292, 0.621], ["H", "2i", 0.1762, 0.603, 0.7356], ["H", "2i", 0.1769, 0.9684, 0.2452], ["H", "2i", 0.4563, 0.7594, 0.334], ["O", "2i", 0.0343, 0.8057, 0.7593], ["O", "2i", 0.2338, 0.3855, 0.5182], ["N", "2i", 0.1265, 0.2977, 0.3694], ["F", "2i", 0.0445, 0.2668, 0.7993], ["F", "2i", 0.1023, 0.3632, 0.9413], ["F", "2i", 0.1613, 0.9077, 0.9525], ["F", "2i", 0.3327, 0.4794, 0.1187], ["F", "2i", 0.4156, 0.5789, 0.2536], ["F", "2i", 0.4428, 0.753, 0.9298], ["F", "2i", 0.4821, 0.848, 0.0711]], "relaxed_in": "r²SCAN+rVV10", "before_relaxation": {"source": "a measured one from the Crystallography Open Database", "space_group": "P-1", "cell": {"a": 5.191, "b": 10.146, "c": 11.599, "alpha": 66.69, "beta": 79.06, "gamma": 89.11}, "sites": [["C", "2i", 0.0108, 0.4342, 0.3088], ["C", "2i", 0.0812, 0.6762, 0.1173], ["C", "2i", 0.1221, 0.1921, 0.3309], ["C", "2i", 0.2042, 0.5438, 0.1977], ["C", "2i", 0.2675, 0.2963, 0.4692], ["C", "2i", 0.2719, 0.7978, 0.0129], ["C", "2i", 0.2801, 0.0655, 0.3816], ["C", "2i", 0.2891, 0.9584, 0.3386], ["C", "2i", 0.4201, 0.1695, 0.521], ["C", "2i", 0.4248, 0.0613, 0.4757], ["C", "2i", 0.4393, 0.8401, 0.3865], ["H", "2i", 0.058, 0.5257, 0.6292], ["H", "2i", 0.1355, 0.5891, 0.7224], ["H", "2i", 0.1942, 0.9637, 0.2767], ["H", "2i", 0.4443, 0.7679, 0.3559], ["O", "2i", 0.0194, 0.8024, 0.7439], ["O", "2i", 0.2507, 0.3919, 0.5076], ["N", "2i", 0.1434, 0.3033, 0.3702], ["F", "2i", 0.0572, 0.2684, 0.8049], ["F", "2i", 0.0849, 0.3623, 0.9393], ["F", "2i", 0.1378, 0.9026, 0.9463], ["F", "2i", 0.3287, 0.4826, 0.1212], ["F", "2i", 0.395, 0.5855, 0.2439], ["F", "2i", 0.4194, 0.7528, 0.9346], ["F", "2i", 0.42, 0.8523, 0.0654]]}}, "measured": ["Measured at an unlisted temperature: a = 5.191 Å, b = 10.146 Å, c = 11.599 Å, α = 66.69°, β = 79.06° and γ = 89.11° (Shukla et al., Acta Crystallographica E, 2008; COD 2220272). The relaxed volume is 9.3% smaller. In the measured cell, the relaxed fractional coordinates put the farthest atom 0.38 Å from its measured place."], "notes_on_the_results": {"notes": ["DFT reaches this structure both by itself and after a learned potential has taken the relaxation's first steps. No distortion of lower symmetry was looked for, except any that an order of spins or orbitals brings, so the crystal may be unstable against one.", "Its volume ends 9% smaller and its cell's a ends 7% shorter than in the measured structure from which it began. The calculation leaves out thermal and zero-point expansion.", "The strongest bonds, judged by their lengths, form separate C₂₂H₈O₄N₂F₁₄ groups, and the shortest contact between those is H–O at 2.23 Å. Between atoms other than H it is F–F at 2.79 Å.", "No moments survive from a start with parallel spins.", "The band gap is indirect, from the zone-boundary point k = (0.5, 0, 0) to Γ. The least direct gap lies at the zone-boundary point k = (0, 0, 0.5). Here k is in the reciprocal axes of the conventional cell."]}, "run_times": {"relaxation_and_ground_state": ["The learned potential PET-MAD, first guess at the structure, which DFT may not use (50 atoms): 41 s on 4 vCPUs (AMD EPYC).", "r²SCAN+rVV10 single point, 2 runs (50 atoms, spin-polarised): 11 s (20 k-points) and 14 s (16 k-points) on 16 vCPUs (AMD EPYC).", "r²SCAN+rVV10 relaxation, 5 runs (50 atoms): from 10 s (20 k-points, 2 steps) to 32 s (20 k-points, 12 steps) on 16 vCPUs, summing to 96 s.", "r²SCAN+rVV10 single point with band energies, 2 runs (50 atoms, 20 k-points): 9 s (bands at 31 k-points) and 19 s (bands at 69 k-points) on 16 vCPUs (AMD EPYC).", "Together these used 42 vCPU-minutes."]}}